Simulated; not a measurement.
{"formula": "C13H16FN5O2S2", "space_group": "P-1", "property": "Bader charges", "method": {"name": "r²SCAN+rVV10, with Bader's analysis of the density", "program": "our DFT code", "known_error": "In our tests on over 100 crystals, our DFT code's and VASP's mean charges of an element differed by 0.01 e in the median, and by about 0.3 e at most, in perchlorates, where our DFT code's match a calculation with all the electrons."}, "notes": ["Sites are numbered by element in the order of the structure's list, and are given only where an element's atoms differ by 0.05 e or more.", "A Bader charge is not an oxidation state: in a salt it's usually smaller, and in an alloy it also counts how the atoms share the space.", "Our own script averages the atoms' charges, and gives any maximum of the density on a bond between two like atoms of a non-metal or metalloid to those atoms.", "The remaining notes are on the crystal's structure and ground state.", "In a crystal of molecules, the gap in r²SCAN+rVV10 was typically 35 to 45% narrower than by G₀W₀ in our tests."], "structure": {"cell": {"a": 8.727, "b": 9.851, "c": 9.826, "alpha": 91.05, "beta": 105.74, "gamma": 111.91}, "sites": [["C", "2i", -0.0067, 0.2466, 0.2891], ["C", "2i", 0.061, 0.288, 0.4501], ["C", "2i", 0.252, 0.6859, 0.7917], ["C", "2i", 0.281, 0.0572, 0.7262], ["C", "2i", 0.2707, 0.731, 0.1613], ["C", "2i", 0.2953, 0.9489, 0.8317], ["C", "2i", 0.2816, 0.8216, 0.277], ["C", "2i", 0.3126, 0.6091, 0.1846], ["C", "2i", 0.3332, 0.7925, 0.4162], ["C", "2i", 0.3625, 0.5815, 0.3241], ["C", "2i", 0.3737, 0.6699, 0.4406], ["C", "2i", 0.4091, 0.2006, 0.1494], ["C", "2i", 0.4204, 0.6849, 0.8398], ["H", "2i", -0.0028, 0.196, 0.5024], ["H", "2i", 0.0189, 0.1521, 0.2591], ["H", "2i", 0.0387, 0.3838, 0.4829], ["H", "2i", 0.0579, 0.337, 0.2345], ["H", "2i", 0.1467, 0.0418, 0.6759], ["H", "2i", 0.153, 0.1384, 0.0387], ["H", "2i", 0.1999, 0.3144, 0.4868], ["H", "2i", 0.2273, 0.755, 0.0539], ["H", "2i", 0.2435, 0.9658, 0.9177], ["H", "2i", 0.3381, 0.0472, 0.6427], ["H", "2i", 0.2936, 0.2941, -0.0086], ["H", "2i", 0.3075, 0.5358, 0.0986], ["H", "2i", 0.349, 0.1695, 0.7824], ["H", "2i", 0.3413, 0.864, 0.5051], ["H", "2i", 0.4294, 0.964, 0.878], ["H", "2i", 0.4139, 0.6437, 0.5473], ["O", "2i", 0.0875, 0.9336, 0.1111], ["O", "2i", 0.1887, 0.0176, 0.3703], ["N", "2i", 0.1942, 0.7939, 0.7669], ["N", "2i", 0.2732, 0.4435, 0.8394], ["N", "2i", 0.2744, 0.216, 0.0581], ["N", "2i", 0.4048, 0.0986, 0.2351], ["N", "2i", 0.4201, 0.5505, 0.8662], ["S", "2i", 0.1089, 0.5043, 0.7795], ["S", "2i", 0.226, 0.9748, 0.2457], ["F", "2i", 0.399, 0.4613, 0.3469]], "relaxed_in": "r²SCAN+rVV10", "starting_structure": "a measured one from the Crystallography Open Database"}, "values": {"mean_charges_e": {"C": 0.24, "H": 0.11, "O": -1.39, "N": -1.03, "S": 1.84, "F": -0.69}, "charges_of_unlike_sites_e": {"C1": 0.33, "C2": -0.02, "C3": 0.41, "C4": -0.02, "C5": -0.01, "C6": 0.34, "C7": -0.2, "C8": 0.02, "C9": 0.01, "C10": 0.47, "C11": 0.03, "C12": 1.29, "C13": 0.5, "H1": 0.05, "H2": 0.07, "H3": 0.0, "H4": 0.02, "H5": 0.04, "H6": 0.51, "H7": 0.04, "H8": 0.08, "H9": 0.04, "H10": 0.04, "H11": 0.49, "H12": 0.11, "H13": 0.03, "H14": 0.11, "H15": 0.05, "H16": 0.11, "N1": -1.25, "N2": -0.49, "N3": -1.31, "N4": -1.52, "N5": -0.58, "S1": 0.51, "S2": 3.18}, "mean_basin_volumes_Å3": {"C": 9.5, "H": 5.8, "O": 18.2, "N": 14.0, "S": 14.8, "F": 14.9}}, "ground_state": {"method": "r²SCAN+rVV10", "program": "our DFT code", "energy_above_hull_meV_per_atom": 274, "magnetic_order": "none"}, "notes_on_the_results": {"notes": ["The remaining notes are on the crystal's structure and ground state.", "Its volume ends 7% smaller than in the measured structure from which it began. The calculation leaves out thermal and zero-point expansion."]}, "run_times": {"this_property": ["Our DFT code, r²SCAN+rVV10 single point with Bader charges (78 atoms, 60 k-points): 71 s on 16 vCPUs (Intel Xeon)."]}}